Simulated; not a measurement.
{"formula": "NaMgVCl6", "space_group": "P-31c", "property": "magnetocrystalline anisotropy and orbital moments", "method": {"name": "r²SCAN with spin–orbit coupling, in the projected form, by second variation", "program": "dft", "known_error": "Our tests hardly cover such a crystal, and so don't give its error. r²SCAN has no unique form for spins that can tilt. On 60 random magnets with small cells, in the DFT code but with older PAW data and coarser k-meshes, the spin–orbit part in its multicollinear form, which we trust less, differed from the projected form's by a median of 21%, and had the other sign for 6. In the projected form, second variation came within 10% of self-consistent runs for 56 of the 58 of those that had both."}, "notes": ["These values belong to the calculated collinear order, which may well not be the real one, and another order would have others.", "The anisotropy is for 0 K, and includes the dipolar energy. We haven't tested the orbital moments against measurements.", "The remaining notes are on the crystal's structure and ground state.", "In our tests on five chlorides and bromides, the gap in r²SCAN with a U was up to 1.5 eV too narrow.", "r²SCAN+U can choose the wrong magnetic order, or give one to a crystal that really has none."], "caution": "Some of these results are doubtful; see the notes after them.", "structure": {"cell": {"a": 6.315, "c": 12.161}, "sites": [["Na", "2b", 0, 0, 0], ["Mg", "2c", "1/3", "2/3", 0.25], ["V", "2d", "2/3", "1/3", 0.25], ["Cl", "12i", 0.012, 0.3639, 0.6377]], "relaxed_in": "r²SCAN+U (U = 1 eV on V)", "starting_structure": "a calculated one from the Alexandria database"}, "values": {"anisotropy_constant_MJ_per_m3": -0.12, "anisotropy_energy_meV_per_magnetic_atom": -0.16, "easy_plane_at_right_angles_to": "c", "direction_is_clear_of_the_known_error": null, "spin_magnetisation_T": 0.11, "orbital_moments_μB": {"spins along c": {"V": -0.019}, "spins along [1 −1 0]": {"V": -0.036}}}, "ground_state": {"method": "r²SCAN+U", "program": "dft", "energy_above_hull_meV_per_atom": 0, "magnetic_order": "ferromagnetic", "kind_of_order_is_decided_in_this_method": false}, "notes_on_the_results": {"notes": ["These values may be far off, even in sign, since it is an insulator whose V has 2 of one spin's d orbitals, and none of the other's, over 80% full.", "Spin–orbit coupling is added to the collinear state by second variation. In r²SCAN the spin moments within atomic spheres are V 1.74 μB. This calculation leaves out the U, so its moments and gap differ from the ground state's. Without spin–orbit coupling, and on a rough k-mesh, the gap is about 0.8 eV.", "The spins come out lying in the plane at right angles to c. Along c they cost 0.163 meV per magnetic atom more, so K = −0.124 MJ/m³. In our tests on insulators semilocal functionals have missed by as much as this K, so which direction is easiest is in some doubt.", "In meV per magnetic atom, the energy along [1 −1 0] less that along c is made of −0.162 from spin–orbit coupling in second variation and −0.001 from the dipolar fields between the atoms (without a sample's shape). Half the change in each element's spin–orbit energy is Na +0.000, Mg +0.000, V −0.130, Cl −0.030. That splits what two elements cause together equally between them, and would add up to the first part if second order were exact.", "Orbital moments are means over a site's atoms, projected on orthogonalised (Löwdin) atomic orbitals, in second variation, and positive where parallel to the atom's spin.", "The anisotropy field 2|K|/M would be 2.82 T, but no field, magnetic hardness or energy product is given as a value where μ₀M is under 0.2 T.", "The dipolar part is summed over the spin density of the run without spin–orbit coupling. It leaves out each atom's field on itself, taking an atom to be all the points that lie nearest to it. With touching spheres as the atoms, it would be −0.003 meV per magnetic atom, in place of −0.001.", "In its projected form, r²SCAN sees the spin density only along the direction that is being tested, so a tilt of the spins away from that direction has no exchange field.", "The finest k-mesh has 384 points, with a smearing of 0.05 eV. The directions are compared by their free energies at that smearing. The PAW data and the cutoff, of 429 eV, are the defaults of the DFT code.", "The remaining notes are on the crystal's structure and ground state.", "The magnetic order is undecided, since the lowest states are too close to rank with confidence.", "The gap depends on the order: in r²SCAN+U and on the same k-points, another state, with opposed spins and no net moment, has a gap that is 0.17 eV wider."]}, "run_times": {"this_property": ["r²SCAN single point, 2 runs (18 atoms, spin-polarised): 39 s (48 k-points) and 47 s (32 k-points) on 4 vCPUs (Intel Xeon).", "NumPy and SciPy, dipolar sum over the spin density: 32 s on 4 vCPUs (Intel Xeon).", "r²SCAN single point with force-theorem magnetic anisotropy, continued from the converged state (18 atoms, 48 k-points, 384-point k-mesh for the non-self-consistent bands, spin-polarised): 5.3 min on 4 vCPUs (Intel Xeon).", "Together these used 29 vCPU-minutes."]}}